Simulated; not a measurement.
{"material": "amorphous SiO₂/largely crystalline HfO₂ with an oxide layer of 75% La and 25% Tc", "family": "dipole layers between amorphous silica and largely crystalline hafnia", "design": {"dopant": "La", "codopant": "Tc", "share": 25}, "added_cations_1e14_per_cm2": {"La": 5.44, "Tc": 1.81}, "method": "Learned potentials made this structure. NEP89 quenched the two films, and PET-MAD relaxed them, and then, with every mass set to 25 u, melted the middle of the stack at 5000 K, held it at 3200 K for 4.5 ps, cooled it to 1400 K in 9 ps and then to 100 K, and relaxed it. r²SCAN at 500 eV (PAW, Γ point, dipole correction) then relaxed it for up to 12 steps, towards 0.12 eV/Å. Atoms tagged 0 stayed where the potentials put them, and those tagged 2 moved as one body. The undoped stacks' and crystalline oxides' values were calculated beforehand in the DFT code, with the same PAW files. A threshold shift is the vacuum step of a blank, which is the same stack with a layer of HfO₂, less this stack's. In trials with Tc alone, no chain of bonds joined the silica to the hafnia in 8 of 11 cells. The shift of such a cell is that of two separate faces with the oxide between them, and not of a bonded gate stack.", "check_against_measurements": "This method missed its check: for six elements, differences between mean shifts were 0.32 V off, where 0.25 was allowed and predicting no change gives 0.44. That supports a large change's direction, and not its size. The other quantities are unchecked. No measured shift was compared for Tc.", "limits": "There is no silicon channel, gate metal or fixed charge, and the layer was put at the interface by hand. The potentials have no explicit long-range electrostatics. PET-MAD's energies favour large dipoles more than r²SCAN's do, so it probably exaggerates differences between layers. The slab's free faces can set its gap. The melt's height is fixed by an assumed volume for each oxide, which the added thickness mostly repeats.", "note": "This is one small glass. Its step scatters from glass to glass by 0.6 to 1.2 V, depending on the layer, so only the mean of many is a prediction. A state's shares are as the DFT code divides it among the atoms, and another division would give other shares.", "zero_of_the_shifts": "The blank only adds HfO₂ to HfO₂, which should shift nothing, yet its vacuum step lies 0.26 ± 0.05 V from that of the stack with no layer, for an unknown cause. So the zero of these shifts is unsure by about that much, and those from the blank were mostly more negative than the measured ones.", "threshold_shift_of_all_cells_V": {"mean": -0.511, "standard_error": 0.071, "cells": 113, "mean_from_the_stack_with_no_layer": -0.247}, "r2SCAN": {"vacuum_step_hafnia_less_silica_eV": -1.086, "slab_gap_eV": 1.228, "highest_filled_state_shares": {"Si": 0.0, "O": 0.92, "Hf": 0.04, "La": 0.04, "Tc": 0.0}, "lowest_empty_state_shares": {"Si": 0.01, "O": 0.47, "Hf": 0.01, "La": 0.01, "Tc": 0.5}, "threshold_shift_V": -0.692, "largest_force_left_eV_per_angstrom": 0.17, "dopants": {"La": {"effective_coordination_number": 5.54, "oxygen_bond_angstrom": 2.437, "share_of_its_oxygens_on_Si": 0.3, "share_of_its_oxygens_on_Hf": 0.6}, "Tc": {"effective_coordination_number": 4.28, "oxygen_bond_angstrom": 1.748, "share_of_its_oxygens_on_Si": 0.22, "share_of_its_oxygens_on_Hf": 0.22}}, "Si_O_Si_bridges": 43, "oxygens_on_one_Si": 10, "O_O_bonds": 0}, "structure_from_the_learned_potentials": {"cell_angstrom": [10.5, 10.5, 30.0], "elements": "Si O O Si O O O O O O O O O O Si O O O O Si O Si O Si O O O Si O O Si O Si Si O O O O O Si O O Si Si Si Si Si O O O O O O Si Si O O O Si Si Si Si O O O O O O Si Si O O O O O Hf O O Hf Hf O O O Hf Hf O Hf O Hf O O Hf O O O O O O O O O O Hf Hf O Hf O Hf Hf Hf O O Hf O O O O O O O O Hf O O O O O O Hf O O Hf O Hf Hf O Hf O Hf Hf Hf O O O O O O La La La La La La O O O O O Tc O O O O Tc O O O O", "tags": "011000001100101101111111010100100110011011101011111001101100001100000110122221121212221222111222221221211121111121112211121121211222111122212122111111111111111111111111", "positions_angstrom": [[5.218, 5.362, 7.835], [4.256, 7.02, 11.283], [8.092, 3.83, 9.176], [4.324, 3.213, 5.947], [1.137, 1.319, 5.762], [6.629, 0.207, 5.965], [0.399, 10.289, 7.916], [4.559, 6.758, 7.276], [1.842, 5.34, 9.129], [2.659, 8.989, 12.068], [2.836, 3.386, 5.305], [2.194, 7.564, 6.492], [0.962, 8.031, 9.563], [7.838, 1.337, 8.082], [1.63, 3.68, 9.041], [9.902, 5.904, 9.885], [4.456, 1.588, 6.075], [9.268, 9.452, 9.816], [6.914, 6.743, 11.297], [4.43, 9.679, 18.02], [5.438, 5.648, 9.403], [4.652, 9.577, 9.187], [4.167, 10.44, 10.44], [5.915, 2.858, 11.653], [0.028, 6.51, 5.344], [3.084, 10.339, 18.611], [10.154, 7.907, 7.497], [0.949, 6.464, 9.97], [5.563, 3.87, 5.07], [4.366, 4.037, 7.369], [2.785, 2.753, 11.716], [4.326, 9.26, 6.124], [7.028, 4.199, 5.772], [9.464, 4.645, 8.912], [9.885, 0.151, 12.252], [3.38, 8.829, 8.488], [7.637, 2.713, 5.98], [5.699, 8.383, 9.588], [7.36, 10.052, 11.671], [1.472, 2.885, 6.041], [2.963, 6.862, 13.626], [6.933, 10.081, 14.37], [6.487, 0.128, 12.937], [0.607, 7.782, 6.174], [2.93, 7.382, 12.122], [0.201, 0.11, 6.295], [8.848, 10.475, 11.063], [5.203, 10.328, 16.742], [1.616, 6.55, 11.482], [4.886, 10.099, 12.895], [8.211, 4.233, 13.855], [1.792, 2.91, 7.633], [9.182, 0.542, 5.984], [5.602, 6.952, 10.383], [7.713, 2.251, 9.425], [9.522, 5.233, 7.394], [6.238, 2.33, 10.138], [2.532, 2.902, 10.112], [10.381, 8.952, 8.73], [7.81, 1.194, 6.48], [5.103, 0.162, 6.517], [3.623, 8.076, 7.063], [0.045, 3.503, 9.303], [8.69, 1.511, 10.472], [5.194, 0.178, 8.124], [0.514, 9.245, 5.46], [6.644, 5.122, 7.067], [0.252, 3.848, 5.568], [9.777, 5.136, 5.806], [3.572, 10.311, 11.925], [1.656, 3.543, 12.531], [8.309, 4.967, 5.085], [1.916, 6.014, 16.244], [5.46, 8.436, 23.105], [5.461, 5.717, 22.92], [1.964, 6.971, 24.502], [1.962, 5.718, 22.92], [7.181, 9.805, 21.35], [8.048, 3.697, 15.788], [5.458, 1.716, 24.494], [4.185, 8.095, 17.588], [3.708, 0.423, 24.858], [3.884, 9.556, 21.333], [7.209, 9.554, 23.391], [0.21, 4.309, 23.408], [1.958, 3.191, 23.112], [1.711, 4.084, 16.749], [7.207, 2.863, 24.928], [8.957, 1.716, 24.496], [8.96, 3.194, 23.115], [2.231, 5.706, 19.052], [5.406, 3.94, 17.627], [7.763, 1.448, 19.598], [7.209, 8.118, 24.924], [1.954, 0.468, 22.907], [8.964, 5.722, 22.927], [8.957, 0.469, 22.907], [1.962, 8.438, 23.104], [10.004, 10.116, 16.57], [0.208, 2.863, 24.93], [5.458, 0.465, 22.906], [8.996, 9.64, 19.129], [3.71, 4.306, 23.401], [2.171, 10.414, 20.477], [8.901, 6.594, 19.103], [10.282, 8.154, 19.516], [3.712, 8.12, 24.923], [2.289, 7.311, 17.736], [9.129, 0.454, 20.624], [5.699, 8.49, 20.806], [4.353, 3.176, 11.912], [0.18, 6.789, 20.987], [5.461, 6.97, 24.503], [2.265, 8.907, 16.116], [6.106, 5.672, 18.658], [0.7, 3.347, 18.149], [7.207, 0.421, 24.863], [3.713, 5.674, 24.875], [7.286, 4.376, 21.284], [0.483, 1.215, 20.201], [3.244, 1.579, 20.66], [3.711, 9.554, 23.387], [5.218, 3.49, 19.575], [3.602, 3.565, 16.988], [7.211, 5.675, 24.881], [10.42, 4.255, 21.266], [8.961, 8.441, 23.113], [0.188, 9.494, 21.224], [2.313, 6.5, 20.887], [5.46, 3.19, 23.109], [0.218, 5.675, 24.884], [1.957, 1.716, 24.495], [6.933, 6.935, 20.904], [5.528, 5.31, 20.641], [7.639, 6.372, 17.457], [0.831, 3.661, 15.051], [0.212, 9.556, 23.389], [0.205, 0.421, 24.864], [8.963, 6.973, 24.509], [8.966, 5.579, 20.884], [7.21, 4.308, 23.406], [3.571, 4.7, 21.31], [3.708, 2.864, 24.924], [0.215, 8.119, 24.922], [1.037, 0.031, 14.474], [4.281, 7.027, 20.613], [7.22, 8.103, 16.658], [5.457, 8.509, 15.27], [1.006, 5.642, 13.869], [10.29, 1.954, 13.602], [7.67, 0.381, 17.286], [1.734, 3.227, 20.117], [5.572, 1.436, 20.654], [10.475, 7.988, 14.727], [2.717, 1.163, 12.197], [9.023, 5.131, 16.676], [6.434, 1.762, 12.749], [9.21, 6.195, 12.596], [7.587, 5.651, 12.746], [6.703, 6.506, 13.918], [1.929, 8.234, 19.723], [6.757, 2.604, 17.038], [6.728, 4.255, 11.826], [0.644, 9.297, 15.6], [8.92, 1.933, 15.489], [5.62, 9.722, 19.175], [6.458, 5.077, 16.236], [0.415, 7.955, 17.626]]}, "structure_after_r2SCAN": {"cell_angstrom": [10.5, 10.5, 30.0], "elements": "Si O O Si O O O O O O O O O O Si O O O O Si O Si O Si O O O Si O O Si O Si Si O O O O O Si O O Si Si Si Si Si O O O O O O Si Si O O O Si Si Si Si O O O O O O Si Si O O O O O Hf O O Hf Hf O O O Hf Hf O Hf O Hf O O Hf O O O O O O O O O O Hf Hf O Hf O Hf Hf Hf O O Hf O O O O O O O O Hf O O O O O O Hf O O Hf O Hf Hf O Hf O Hf Hf Hf O O O O O O La La La La La La O O O O O Tc O O O O Tc O O O O", "tags": "011000001100101101111111010100100110011011101011111001101100001100000110122221121212221222111222221221211121111121112211121121211222111122212122111111111111111111111111", "positions_angstrom": [[5.218, 5.362, 7.835], [4.22, 7.028, 11.237], [8.11, 3.792, 9.184], [4.324, 3.213, 5.947], [1.137, 1.319, 5.762], [6.629, 0.207, 5.965], [0.399, 10.289, 7.916], [4.559, 6.758, 7.276], [1.851, 5.333, 9.161], [2.633, 8.974, 12.054], [2.836, 3.386, 5.305], [2.194, 7.564, 6.492], [0.952, 8.025, 9.579], [7.838, 1.337, 8.082], [1.644, 3.675, 9.043], [9.904, 5.885, 9.888], [4.456, 1.588, 6.075], [9.195, 9.405, 9.747], [6.866, 6.661, 11.298], [4.226, 8.967, 17.929], [5.419, 5.632, 9.401], [4.658, 9.571, 9.177], [4.163, 10.435, 10.421], [5.964, 2.761, 11.661], [0.028, 6.51, 5.344], [2.755, 9.285, 18.523], [10.154, 7.907, 7.497], [0.944, 6.456, 9.997], [5.563, 3.87, 5.07], [4.366, 4.037, 7.369], [2.862, 2.718, 11.662], [4.326, 9.26, 6.124], [7.028, 4.199, 5.772], [9.47, 4.628, 8.911], [10.069, -0.017, 12.076], [3.38, 8.829, 8.488], [7.637, 2.713, 5.98], [5.709, 8.376, 9.587], [7.438, 10.007, 11.774], [1.472, 2.885, 6.041], [3.103, 6.884, 13.634], [6.787, 9.886, 14.452], [6.494, 0.028, 13.013], [0.607, 7.782, 6.174], [2.92, 7.371, 12.125], [0.201, 0.11, 6.295], [8.879, 10.408, 11.044], [4.914, 9.828, 16.746], [1.608, 6.536, 11.517], [4.891, 9.998, 12.851], [7.861, 4.257, 13.886], [1.792, 2.91, 7.633], [9.182, 0.542, 5.984], [5.574, 6.94, 10.365], [7.743, 2.209, 9.443], [9.522, 5.233, 7.394], [6.267, 2.224, 10.152], [2.571, 2.859, 10.071], [10.381, 8.952, 8.73], [7.81, 1.194, 6.48], [5.103, 0.162, 6.517], [3.623, 8.076, 7.063], [0.06, 3.492, 9.306], [8.711, 1.454, 10.485], [5.194, 0.178, 8.124], [0.514, 9.245, 5.46], [6.644, 5.122, 7.067], [0.252, 3.848, 5.568], [9.777, 5.136, 5.806], [3.586, 10.262, 11.903], [1.751, 3.511, 12.481], [8.309, 4.967, 5.085], [1.897, 5.672, 16.199], [5.18, 7.602, 23.012], [5.182, 4.883, 22.828], [1.684, 6.138, 24.41], [1.683, 4.884, 22.828], [6.908, 8.986, 21.261], [7.919, 3.157, 15.654], [5.178, 0.882, 24.401], [4.095, 7.434, 17.337], [3.429, -0.411, 24.766], [3.599, 8.731, 21.252], [6.93, 8.72, 23.298], [-0.069, 3.475, 23.316], [1.678, 2.357, 23.019], [1.684, 3.72, 16.846], [6.927, 2.029, 24.836], [8.677, 0.882, 24.404], [8.68, 2.36, 23.023], [1.919, 4.999, 18.819], [5.32, 3.236, 17.499], [7.483, 0.668, 19.582], [6.93, 7.284, 24.832], [1.674, -0.366, 22.815], [8.684, 4.888, 22.834], [8.677, -0.365, 22.815], [1.682, 7.604, 23.012], [9.697, 9.671, 16.575], [-0.072, 2.029, 24.837], [5.179, -0.369, 22.814], [8.674, 8.844, 19.088], [3.43, 3.472, 23.308], [1.873, 9.55, 20.443], [8.606, 5.872, 19.022], [9.978, 7.374, 19.447], [3.432, 7.286, 24.831], [2.136, 6.921, 17.734], [8.827, -0.363, 20.595], [5.404, 7.69, 20.733], [4.408, 3.127, 11.893], [-0.101, 5.956, 20.89], [5.181, 6.136, 24.411], [2.021, 8.434, 16.128], [5.89, 4.95, 18.57], [0.652, 2.547, 17.93], [6.927, -0.412, 24.771], [3.434, 4.841, 24.783], [7.006, 3.571, 21.197], [0.199, 0.371, 20.149], [2.977, 0.702, 20.415], [3.431, 8.72, 23.294], [5.021, 2.72, 19.428], [3.514, 3.03, 16.832], [6.931, 4.841, 24.788], [10.142, 3.437, 21.156], [8.681, 7.607, 23.02], [-0.135, 8.659, 21.154], [2.016, 5.619, 20.757], [5.181, 2.356, 23.017], [-0.062, 4.842, 24.791], [1.677, 0.882, 24.403], [6.634, 6.14, 20.84], [5.259, 4.512, 20.527], [7.351, 5.778, 17.34], [0.944, 3.447, 15.036], [-0.068, 8.722, 23.296], [-0.074, -0.413, 24.772], [8.683, 6.139, 24.416], [8.687, 4.779, 20.788], [6.93, 3.474, 23.313], [3.283, 3.864, 21.176], [3.428, 2.03, 24.832], [-0.065, 7.285, 24.83], [0.798, -0.555, 14.485], [3.983, 6.217, 20.457], [6.946, 7.574, 16.635], [5.209, 8.143, 15.071], [1.158, 5.419, 13.958], [10.773, 1.604, 13.529], [7.363, -0.44, 17.366], [1.411, 2.358, 19.978], [5.301, 0.707, 20.62], [10.213, 7.443, 14.818], [2.748, 1.132, 12.198], [8.822, 4.602, 16.591], [6.4, 1.676, 12.81], [9.164, 6.013, 12.547], [7.541, 5.566, 12.743], [6.728, 6.577, 13.866], [1.639, 7.421, 19.768], [6.771, 1.969, 16.884], [6.764, 4.177, 11.727], [0.364, 8.784, 15.667], [8.998, 1.79, 14.819], [5.364, 8.996, 19.115], [6.259, 4.475, 16.121], [0.204, 7.492, 17.585]]}, "run_times": ["melt and quench of 2 cells with the learned potential PET-MAD, 64 runs (168 atoms): 2,134 to 11,784 s each on 4 vCPUs (AMD EPYC, Intel Xeon).", "r²SCAN relaxation, 128 runs (168 atoms): 155 to 1,141 s each on 16 vCPUs (AMD EPYC, Intel Xeon).", "HSE06 single point, 4 runs (168 atoms): 984 to 2,833 s each on 16 vCPUs (AMD EPYC, Intel Xeon)."]}